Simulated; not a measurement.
{"formula": "La2RuGa", "space_group": "P2_1/m", "property": "optical response and colour of a metal", "method": {"name": "r²SCAN", "program": "dft", "known_error": "In our tests on 21 metals, its reflectance near 633 nm missed the measured one by 4 percentage points in the median, but by 19 to 28 in copper, TiN and AuAl₂, and in an earlier test by 38 in VN."}, "notes": ["The spectrum is that of independent particles, without local fields or spin–orbit coupling. The free electrons' damping isn't calculated, but taken as 0.1 eV. The transitions between bands are smeared by 0.1 eV, and their lifetimes, which would smooth peaks and dips, are left out.", "A reflectance is a flat surface's at normal incidence, and the colour is that of its mirror reflection in daylight. They and ε are means over polarisations. The film is free-standing and has that mean ε, and the sunlight is AM1.5G. The sphere is far smaller than the wavelength, and a value for a range is a mean over photon energy.", "r²SCAN misplaces the f levels of La, so the transitions from or to them are unreliable.", "The lowest plasmon is taken as the first energy at which ε₁ rises through zero with an ε₂ under 2, or under 5 if that zero is sharp. The strongest peak of energy loss can lie far higher. Over 8 eV ε₁ often grazes zero, so the plasmon can be many eV wide, and another zero could have counted. Its energy hasn't been tested against measurement."], "values": {"unscreened_plasma_energy_of_free_electrons_eV": 3.09, "least_unscreened_plasma_energy_over_polarisations_eV": 2.74, "polarisation_of_plasmon_and_onset": "in the direction in which the crystal conducts best", "lowest_plasmon_eV": 12.28, "interband_onset_eV": null, "reflectance_percent": {"450 nm": 56, "550 nm": 55, "633 nm": 57, "650 nm": 57}, "permittivity_at_633_nm": {"ε1": -2.5, "ε2": 21}, "interband_ε2": {"0.5 eV": 82, "0.75 eV": 62, "1 eV": 43, "1.25 eV": 33, "1.5 eV": 26, "2 eV": 20, "3 eV": 16, "5 eV": 5.7}, "plasmonic_quality_−ε1/ε2_at_633_nm": 0.12, "colour_CIELAB": {"L*": 79, "a*": 1, "b*": -1, "C*": 1}, "sunlight_absorbed_by_an_opaque_piece_percent": 39, "daylight_through_a_10_nm_film_percent": 22, "width_of_hyperbolic_range_eV": 0.0, "absorption_of_a_small_sphere_in_water_um2_per_um3": {"400 to 700 nm": 14, "700 to 1350 nm": 4.8}, "mean_interband_ε2_from_800_to_2500_nm": 47}, "structure": {"cell": {"a": 6.315, "b": 3.905, "c": 8.903, "beta": 110.62}, "sites": [["La", "2e", 0.2144, 0.25, 0.4074], ["La", "2e", 0.2273, 0.25, 0.9531], ["Ru", "2e", 0.6758, 0.25, 0.7858], ["Ga", "2e", 0.6244, 0.25, 0.2843]], "relaxed_in": "r²SCAN", "starting_structure": "a calculated one from the Alexandria database"}, "ground_state": {"method": "r²SCAN", "program": "dft", "energy_above_hull_meV_per_atom": 78, "magnetic_order": "none"}, "notes_on_the_results": {"notes": ["The free electrons' plasma energy is 3.09 eV (3.3 at 6° from c, 3.3 along b and 2.7 nearly perpendicular to the bc plane). The plasmon is given for light polarised in the direction in which the crystal conducts best. That polarisation's ε₁ first rises through zero at 2.23 eV, but with an ε₂ of 20 that is too damped to count as a plasmon. The lowest zero that is sharp, or has little loss, is the plasmon at 12.28 eV.", "For light polarised in the direction in which the crystal conducts best, the ε₂ of the transitions between bands is already over 1 at 0.3 eV, the lowest energy that is looked at, so no onset is given. A clear window, in which it stays under 1 just above the plasmon, is looked for only where the plasmon lies under 5 eV.", "At 633 nm, by axis, ε is −9.5 + 23i along b, −1.1 + 20i at 8° from c and 3.1 + 20i nearly perpendicular to the bc plane. Depending on the polarisation, the reflectance runs from 51 to 65%, a contrast of 13 points by the unrounded values.", "The absorption of a small sphere of it in water has no strong, clear peak between 0.5 and 5 eV, but rises to 93 μm² per μm³ by 5 eV. The sphere's plasmon needs ε₁ near −3.5 and a small ε₂.", "From 0.42 eV to 2.93 eV, ε₁ is negative for one polarisation and positive for another. But to count as hyperbolic it has to be larger in size than ε₂ in both, and no such range is 0.05 eV wide. Within that stretch it comes nearest at 1.56 eV, where ε is −15 + 31i along b and 5.2 + 21i nearly perpendicular to the bc plane."]}, "run_times": {"this_property": ["r²SCAN single point with independent-particle optics (8 atoms, 288 k-points, 144-point k-mesh for the optics, 167 bands, k·p interpolation between the k-points): 3.8 min on 4 vCPUs (Intel Xeon)."]}}